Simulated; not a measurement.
{"formula": "Ag4AuGa", "space_group": "Amm2", "property": "plasma frequency and Fermi velocity", "method": {"name": "r²SCAN", "program": "The DFT code and BoltzTraP2 26.3.1", "known_error": "In our tests on 28 metals, its plasma frequencies missed the measured ones by 13% in the median and were mostly too high, most of all in the magnets Fe and FeSn, at 1.7 and 2.6 times the measured."}, "notes": ["BoltzTraP2 interpolated the bands from 2300 irreducible k-points. The sums over the Fermi surface are at 300 K, without spin–orbit coupling. The plasma frequency is Drude's, unscreened. All electrons are taken to have one mean free path λ, which isn't calculated. Correlations that make electrons heavier are left out."], "values": {"plasma_frequency_eV": 6.59, "rms_fermi_velocity_1e5_m_per_s": 10.7, "resistivity_times_mean_free_path_1e-16_ohm_m2": 12.7, "lowest_plasma_frequency_eV": 5.76, "highest_plasma_frequency_eV": 7.22, "resistivity_times_mean_free_path_along_best_axis_1e-16_ohm_m2": 11.3, "resistivity_times_mean_free_path_along_worst_axis_1e-16_ohm_m2": 17.0}, "structure": {"cell": {"a": 4.717, "b": 2.917, "c": 14.918}, "sites": [["Ag", "2a", 0, 0, 0], ["Ag", "2a", 0, 0, 0.3365], ["Ag", "2b", 0.5, 0, 0.1107], ["Ag", "2b", 0.5, 0, 0.7831], ["Au", "2a", 0, 0, 0.6695], ["Ga", "2b", 0.5, 0, 0.4456]], "relaxed_in": "r²SCAN", "starting_structure": "a calculated one from the Alexandria database"}, "ground_state": {"method": "r²SCAN", "program": "dft", "energy_above_hull_meV_per_atom": 55, "magnetic_order": "none"}, "notes_on_the_results": {"notes": ["The plasma frequency is 7.22 eV along a, 6.71 along b and 5.76 along c, with a root mean square of 6.59. On their own k-mesh, these sums have 0.25 states per eV and atom at the Fermi level.", "The resistivity times λ is 11.3 × 10⁻¹⁶ Ω m² along b, 11.3 along a and 17.0 along c, with a harmonic mean of 12.7."]}, "run_times": {"this_property": ["r²SCAN single point with band energies (6 atoms, 450 k-points, bands at 156 k-points): 23 s on 4 vCPUs (AMD EPYC).", "r²SCAN single point with band energies, 7 runs (6 atoms, 450 k-points): from 12 s (bands at 351 k-points) to 22 s (bands at 1,150 k-points) on 16 vCPUs (AMD EPYC), summing to 1.9 min.", "BoltzTraP2, band interpolation and Boltzmann transport, 4 runs (6 atoms, 4 bands): from 8 s (156 irreducible k-points) to 25 s (2,300 irreducible k-points) on 4 vCPUs (AMD EPYC), summing to 50 s.", "Together these used 36 vCPU-minutes."]}}